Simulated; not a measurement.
{"formula": "Rh4Pt4In", "space_group": "I4/mmm", "property": "plasma frequency and Fermi velocity", "method": {"name": "r²SCAN", "program": "The DFT code and BoltzTraP2 26.3.1", "known_error": "In our tests on 28 metals, its plasma frequencies missed the measured ones by 13% in the median and were mostly too high, most of all in the magnets Fe and FeSn, at 1.7 and 2.6 times the measured."}, "notes": ["BoltzTraP2 interpolated the bands from 2418 irreducible k-points. The sums over the Fermi surface are at 300 K, without spin–orbit coupling. The plasma frequency is Drude's, unscreened. All electrons are taken to have one mean free path λ, which isn't calculated. Correlations that make electrons heavier are left out.", "These are the figures of the magnetic order that is given, and can change much with that order."], "caution": "The crystal's structure or ground state is in some doubt; see the notes after the results.", "structure": {"cell": {"a": 8.334, "c": 3.889}, "sites": [["Rh", "8h", 0.3322, 0.3322, 0], ["Pt", "8i", 0.3305, 0, 0], ["In", "2a", 0, 0, 0]], "relaxed_in": "r²SCAN", "starting_structure": "a calculated one from the Alexandria database"}, "values": {"plasma_frequency_eV": 5.08, "rms_fermi_velocity_1e5_m_per_s": 3.42, "resistivity_times_mean_free_path_1e-16_ohm_m2": 7.31, "lowest_plasma_frequency_eV": 4.99, "highest_plasma_frequency_eV": 5.25, "resistivity_times_mean_free_path_along_best_axis_1e-16_ohm_m2": 7.14, "resistivity_times_mean_free_path_along_worst_axis_1e-16_ohm_m2": 7.4, "spin_polarisation_of_current_percent": 20}, "ground_state": {"method": "r²SCAN", "program": "dft", "energy_above_hull_meV_per_atom": 69, "magnetic_order": "ferromagnetic", "kind_of_order_is_decided_in_this_method": false}, "notes_on_the_results": {"notes": ["The plasma frequency is 4.99 eV in the ab plane and 5.25 along c, with a root mean square of 5.08.", "The resistivity times λ is 7.40 × 10⁻¹⁶ Ω m² in the ab plane and 7.14 along c, with a harmonic mean of 7.31.", "The mean plasma frequency is 3.94 eV for the majority spin and 3.20 eV for the minority spin, which add in squares. In these sums the two spins have 0.54 and 0.73 states per eV and atom, with root-mean-square velocities of 4.08 and 2.84 × 10⁵ m/s. With one relaxation time, the current's spin polarisation is 20%, in favour of the majority spin.", "The remaining notes are on the crystal's structure and ground state.", "The magnetic order is undecided, since the lowest states are too close to rank with confidence. DFT often gives a metal weak moments that the real one lacks, so this one's may not be real."]}, "run_times": {"this_property": ["r²SCAN single point with band energies, 14 runs (9 atoms, 648 k-points, spin-polarised): from 18 s (bands at 78 k-points) to 52 s (bands at 483 k-points) on 16 vCPUs (Intel Xeon), summing to 8.2 min.", "BoltzTraP2, band interpolation and Boltzmann transport, 5 runs (9 atoms, 21 bands): from 13 s (159 irreducible k-points) to 67 s (2,418 irreducible k-points) on 4 vCPUs (AMD EPYC), summing to 2.5 min.", "Together these used 2.4 vCPU-hours."]}}